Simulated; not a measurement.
{"formula": "Y2Pd3Pt3", "space_group": "Pmmm", "property": "electric field gradients and quadrupole couplings", "method": {"name": "r²SCAN", "program": "our DFT code", "known_error": "These runs use's own PAW data, which differ from the ground state's."}, "notes": ["The gradients are for atoms at rest. Vzz is the tensor's principal value of largest size. A coupling is the size of eQVzz/h, for the isotope's tabulated quadrupole moment Q (Stone, IAEA, INDC(NDS)-0833, 2021). A site's number counts its element's sites in the structure's order.", "Spin–orbit coupling is left out, which can move the gradients at and beside Pt. In our tests it moved some heavy elements' by next to nothing, and Bi's in Bi₂Se₃ by over half."], "caution": "Some of these results are doubtful; see the notes after them.", "structure": {"cell": {"a": 4.085, "b": 4.133, "c": 8.144}, "sites": [["Y", "2q", 0, 0, 0.2503], ["Pd", "1b", 0.5, 0, 0], ["Pd", "1d", 0.5, 0, 0.5], ["Pd", "1e", 0, 0.5, 0], ["Pt", "1g", 0, 0.5, 0.5], ["Pt", "2t", 0.5, 0.5, 0.2499]], "relaxed_in": "r²SCAN", "starting_structure": "a calculated one from the Alexandria database"}, "values": {"sites": {"Y": {"Vzz_1e21_V_per_m2": -1.41, "asymmetry": 0.91}, "Pd1": {"Vzz_1e21_V_per_m2": -8.76, "asymmetry": 0.14, "isotope": "105Pd", "quadrupole_coupling_size_MHz": 140, "highest_NQR_line_MHz": 41.8}, "Pd2": {"Vzz_1e21_V_per_m2": -7.42, "asymmetry": 0.14, "isotope": "105Pd", "quadrupole_coupling_size_MHz": 118, "highest_NQR_line_MHz": 35.4}, "Pd3": {"Vzz_1e21_V_per_m2": -8.22, "asymmetry": 0.0, "isotope": "105Pd", "quadrupole_coupling_size_MHz": 131, "highest_NQR_line_MHz": 39.3}, "Pt1": {"Vzz_1e21_V_per_m2": -13.6, "asymmetry": 0.05, "Vzz_axis": "along a"}, "Pt2": {"Vzz_1e21_V_per_m2": -15.1, "asymmetry": 0.07, "Vzz_axis": "along c"}}}, "ground_state": {"method": "r²SCAN", "program": "our DFT code", "energy_above_hull_meV_per_atom": 1, "magnetic_order": "none"}, "notes_on_the_results": {"notes": ["By Löwdin's projections in our DFT code, Pt1's d orbitals hold 9.06 electrons, and dxy + dx²−y² − (dxz + dyz)/2 − dz² is +0.03, with z along the axis of Vzz; Pt2's d orbitals hold 9.08 electrons, and dxy + dx²−y² − (dxz + dyz)/2 − dz² is +0.03, with z along the axis of Vzz. These counts move charge from anions to cations, so they compare only between sites with like neighbours, and to about 0.03 electron. A positive imbalance makes Vzz more positive, but uneven p orbitals, which aren't counted, often outweigh it.", "The gradient at Pd1, Pd2, Pd3, Pt1 and Pt2 is what is left of large parts that cancel. In our repeats of gradients over 0.3 × 10²¹ V/m² that passed our other checks, our DFT code's and VASP's sizes differed by over a quarter at 3 of 36 sites of Pd.", "At Y, Pd1, Pd2 and Pd3, a coarser mesh of k-points may change the gradient by up to a quarter, or by 0.04 × 10²¹ V/m² where it is small.", "We haven't compared a gradient at Pt1 and Pt2 with measurement, so the known error doesn't cover it.", "Where the asymmetry is near 1, Vzz's sign and axis say little."]}, "run_times": {"this_property": ["Our DFT code, r²SCAN single point with electric field gradients (8 atoms, 2,744 k-points): 64 s on 4 vCPUs (Intel Xeon).", "Our DFT code, r²SCAN single point with electric field gradients on a coarser k-mesh as a check (8 atoms, 1,352 k-points): 56 s on 4 vCPUs (Intel Xeon).", "Our DFT code, r²SCAN single point (8 atoms, 648 k-points): 32 s on 4 vCPUs (AMD EPYC).", "Together these used 10 vCPU-minutes."]}}